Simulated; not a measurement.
{"formula": "Mg2RhAu3", "space_group": "Pm", "property": "optical response and colour of a metal", "method": {"name": "r²SCAN", "program": "dft", "known_error": "In our tests on 21 metals, its reflectance near 633 nm missed the measured one by 4 percentage points in the median, but by 19 to 28 in copper, TiN and AuAl₂, and in an earlier test by 38 in VN."}, "notes": ["The spectrum is that of independent particles, without local fields or spin–orbit coupling. The free electrons' damping isn't calculated, but taken as 0.1 eV. The transitions between bands are smeared by 0.1 eV, and their lifetimes, which would smooth peaks and dips, are left out.", "A reflectance is a flat surface's at normal incidence, and the colour is that of its mirror reflection in daylight. They and ε are means over polarisations. The film is free-standing and has that mean ε, and the sunlight is AM1.5G. The sphere is far smaller than the wavelength, and a value for a range is a mean over photon energy.", "r²SCAN puts the filled d bands of Au too high, so any transitions from them begin too low, in a true metal by some tenths of an eV.", "The lowest plasmon is taken as the first energy at which ε₁ rises through zero with an ε₂ under 2, or under 5 if that zero is sharp."], "structure": {"cell": {"a": 4.943, "b": 4.68, "c": 4.989, "beta": 119.73}, "sites": [["Mg", "1a", 0, 0, 0], ["Mg", "1b", 0.3845, 0.5, 0.9982], ["Rh", "1a", 0.6855, 0, 0.3332], ["Au", "1a", 0.3457, 0, 0.6742], ["Au", "1b", 0.0222, 0.5, 0.3157], ["Au", "1b", 0.693, 0.5, 0.649]], "relaxed_in": "r²SCAN", "starting_structure": "a calculated one from the Open Quantum Materials Database"}, "values": {"unscreened_plasma_energy_of_free_electrons_eV": 5.11, "least_unscreened_plasma_energy_over_polarisations_eV": 4.94, "polarisation_of_plasmon_and_onset": "none, as they are those of the mean ε", "lowest_plasmon_eV": null, "interband_onset_eV": null, "reflectance_percent": {"450 nm": 60, "550 nm": 59, "633 nm": 60, "650 nm": 60}, "permittivity_at_633_nm": {"ε1": -6.0, "ε2": 19}, "interband_ε2": {"0.5 eV": 85, "0.75 eV": 38, "1 eV": 22, "1.25 eV": 21, "1.5 eV": 21, "2 eV": 19, "3 eV": 10, "5 eV": 5.1}, "plasmonic_quality_−ε1/ε2_at_633_nm": 0.31, "colour_CIELAB": {"L*": 81, "a*": 0, "b*": 0, "C*": 0}, "sunlight_absorbed_by_an_opaque_piece_percent": 35, "daylight_through_a_10_nm_film_percent": 24, "width_of_hyperbolic_range_eV": 0.0, "absorption_of_a_small_sphere_in_water_um2_per_um3": {"400 to 700 nm": 17, "700 to 1350 nm": 5.6}, "mean_interband_ε2_from_800_to_2500_nm": 32}, "ground_state": {"method": "r²SCAN", "program": "dft", "energy_above_hull_meV_per_atom": 94, "magnetic_order": "none"}, "notes_on_the_results": {"notes": ["The free electrons' plasma energy is 5.11 eV (5.3 nearly perpendicular to the bc plane, 5.1 along b and 4.9 at 6° from c). The mean ε₁ first rises through zero at 7.98 eV, but with an ε₂ of 2.8 that is too damped to count as a plasmon. With such a loss a zero counts only if its width is under a fifth of its energy, and this one's width is more than that energy. The mean ε has no plasmon up to 24 eV.", "The mean ε₂ of the transitions between bands is already over 1 at 0.3 eV, the lowest energy that is looked at, so no onset is given.", "At 633 nm, depending on the polarisation, the reflectance runs from 56 to 63%, a contrast of 8 points by the unrounded values.", "The absorption of a small sphere of it in water has no strong, clear peak between 0.5 and 5 eV, but rises to 73 μm² per μm³ by 5 eV. The sphere's plasmon needs ε₁ near −3.5 and a small ε₂.", "From 4.91 eV to 5.56 eV, ε₁ is negative for one polarisation and positive for another, and that is the widest of several such stretches. But to count as hyperbolic it has to be larger in size than ε₂ in both, and no such range is 0.05 eV wide. Within that stretch it comes nearest at 5.12 eV, where ε is −0.29 + 4.9i at 8° from a and 0.09 + 5.4i along b."]}, "run_times": {"this_property": ["r²SCAN single point with independent-particle optics (6 atoms, 640 k-points, 86 bands, k·p interpolation between the k-points): 2.0 min on 4 vCPUs (AMD EPYC)."]}}